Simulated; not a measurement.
{"molecule": "Bi(OMe)", "what": "The cross section and rate for the ionisation of methoxobismuth by electrons, with its polarisability, in the gas", "formula": "CH3BiO", "ligands": {"OMe": "methoxo"}, "about": "Each species is calculated as one molecule in vacuum, in its lowest form found. Molecules are chosen to fill series, and some have never been made.", "series": ["The ions of M(OMe), in the gas", "The ions of BiX, in the gas", "The ions of Bi(OMe)ₙ, in the gas"], "method": {"structure": "The lowest form found of the neutral, a triplet, from starts that the learned potential OrbMol-v2 proposed. It was relaxed in ωB97X-D3(BJ), in PySCF.", "cross_section": "The binary-encounter-Bethe (BEB) model of Kim and Rudd (Phys. Rev. A 50, 3954), a formula with no fitted constant, on the binding and kinetic energies of Hartree–Fock orbitals from PySCF 2.15.1. Those are in def2-TZVP. The level with the largest share (93%) of the orbital that ωB97X-D3(BJ)'s ion lacks is moved to ωB97M-V's vertical ionisation energy, as is any that lies above that, and the others keep Hartree–Fock's energies, which are often too deep. The rates depend strongly on those levels, so they're rougher than the peak. It's the total over all the ions that a collision gives, but leaves out excitation followed by autoionisation. Orbitals of like energies are listed together. Atoms beyond Ne have that basis uncontracted, and SBKJC core potentials, after Huo and Kim (Chem. Phys. Lett. 319, 576). Ionisation from those cores is left out.", "on_G₀W₀'s_levels": "The same sum, on ωB97X-D3(BJ)'s orbitals in that basis, with their binding energies from PySCF's G₀W₀ (density-fitted, by analytic continuation), and with no level moved. Each estimates a band of the photoelectron spectrum, without spin–orbit coupling, though beyond about 20 eV a real band often breaks up into satellites. Levels that DFT puts deeper than 40 eV only keep DFT's energies, and are marked so. A level's make-up is Löwdin's, in the free atoms' orbitals. Each spin has levels of its own, which only roughly stand for the ion's multiplets.", "dipole_and_polarisability": "ωB97M-V without its VV10 term, in PySCF, with all electrons in x2c-TZVPPall and diffuse functions. The polarisability is the electronic part alone, from the dipole in small static fields."}, "checks_against_measurements": ["On 13 measured peak cross sections of main-group molecules (etchants, CO2 and halides of Si, Ga, Ge and Sn), BEB on Hartree–Fock's levels is off by a mean of 1.54 Å² (20.6%), and it misses the limits that were set beforehand (20% in values, 50% in their differences, and 85% of those with the right sign). Its mean signed error is -9.8%, and its largest is 3.71 Å². Its differences between related molecules are 38% off, and 10 of the 11 that are clearly not zero have the right sign. On those 13, BEB on G₀W₀'s levels is off by 22.7%, and misses the limits too. On 7 more (alcohols, oxides of nitrogen and C2H2), which are too few to judge, the two are off by 12.5% and 20.6%, or 16.1% and 19.5% with a rough value for SiMe4.", "The rates, and the cross sections away from the peak, aren't checked.", "On 240 measured photoelectron bands up to 20 eV, of 50 small closed-shell molecules with no metal (matched in order), G₀W₀ is off by a mean of 0.24 eV (1.6%) and at most 1.0 eV, which passes the limit of 3% that was set beforehand. On 58 measured first bands of closed shells, many with heavy atoms, G₀W₀ is off by a mean of 0.15 eV (1.3%) and at most 0.5 eV, which passes the limit of 3% that was set beforehand. Radicals' aren't checked.", "On 16 measured polarisabilities (of hydrides, halides, three metallocenes and OsO4), ωB97M-V is off by a mean of 0.31 Å³ (3.6%), which passes the limit of 6% that was set beforehand, as do its trends. It had no case like this one, so this counts as unchecked."], "vertical_ionisation_energy_eV": {"ωB97M-V": 7.68, "PBE0-D3(BJ)": 7.69, "r²SCAN-D4": 7.68, "B2GP-PLYP-D3(BJ)": 7.57, "CCSD(T)": 7.61}, "Hartree–Fock_orbitals_[binding_eV,kinetic_eV,electrons]": [[8.3, 15.4, 1, "moved to the ionisation energy"], [8.5, 12.2, 1], [11.1, 44.6, 1], [11.4, 51.6, 1], [11.5, 46.2, 1], [12.0, 47.9, 1], [14.4, 37.0, 1], [15.3, 46.1, 1], [15.9, 34.1, 1], [16.2, 32.0, 2], [16.5, 34.4, 1], [18.4, 26.4, 1], [21.0, 18.4, 1], [24.4, 39.8, 2], [35.2, 68.4, 2], [306.4, 436.0, 2], [558.5, 794.5, 2]], "BEB_cross_section_Å²": {"8 eV": 0.0585, "10 eV": 0.677, "12 eV": 1.38, "15 eV": 2.57, "20 eV": 4.48, "30 eV": 7.07, "50 eV": 8.9, "70 eV": 9.12, "100 eV": 8.67, "200 eV": 6.7, "500 eV": 3.86, "1000 eV": 2.32}, "its_peak": {"eV": 66, "Å²": 9.13}, "BEB_rate_coefficient_for_Maxwellian_electrons_m³_per_s": {"kT = 2 eV": {"value": 7.3e-16, "with_the_methods'_highest_and_lowest_ionisation_energies": [7.3e-16, 7.7e-16]}, "kT = 3 eV": {"value": 4e-15, "with_the_methods'_highest_and_lowest_ionisation_energies": [4e-15, 4.1e-15]}, "kT = 5 eV": {"value": 1.9e-14, "with_the_methods'_highest_and_lowest_ionisation_energies": [1.9e-14, 1.9e-14]}, "kT = 10 eV": {"value": 7.8e-14, "with_the_methods'_highest_and_lowest_ionisation_energies": [7.8e-14, 7.8e-14]}}, "on_G₀W₀'s_levels": {"G₀W₀_levels_[binding_eV,kinetic_eV,electrons,make-up]": [[7.9, 19.0, 1, "84% Bi 6p"], [8.3, 13.3, 1, "94% Bi 6p"], [10.0, 52.0, 1, "72% O 2p"], [10.3, 48.8, 1, "61% O 2p"], [10.6, 48.2, 2, "60% O 2p"], [13.8, 45.9, 1, "47% O 2p"], [14.2, 49.3, 1, "53% O 2p"], [15.1, 30.8, 4, "49% C 2p, 25% H 1s"], [17.5, 22.2, 1, "62% Bi 6s"], [18.9, 21.5, 1, "66% Bi 6s"], [21.8, 39.3, 2, "34% C 2s, 28% H 1s"], [29.8, 68.2, 2, "65% O 2s"], [280.4, 435.6, 2, "99% C 1s", "DFT's"], [522.3, 793.9, 2, "100% O 1s", "DFT's"]], "BEB_cross_section_Å²": {"8 eV": 0.0164, "10 eV": 0.634, "12 eV": 1.53, "15 eV": 2.81, "20 eV": 5.0, "30 eV": 7.83, "50 eV": 9.81, "70 eV": 10.0, "100 eV": 9.5, "200 eV": 7.31, "500 eV": 4.2, "1000 eV": 2.53}, "its_peak": {"eV": 64, "Å²": 10.0}, "BEB_rate_coefficient_for_Maxwellian_electrons_m³_per_s": {"kT = 2 eV": 7.6e-16, "kT = 3 eV": 4.3e-15, "kT = 5 eV": 2.1e-14, "kT = 10 eV": 8.6e-14}, "agreement": "Its first level, at 7.89 eV, is 1% above ωB97M-V's vertical ionisation energy without its spin–orbit shift. Its peak is 10% above that on Hartree–Fock's levels, and its rate at kT = 3 eV is 7% above theirs."}, "in_ωB97M-V": {"dipole_moment_D": 1.73, "mean_polarisability_Å³": 9.9}, "atoms_in_ωB97X-D3(BJ)_Å": "Bi 0.000 0.000 0.000; C -1.148 1.720 -2.199; O -1.021 0.389 -1.746; H -1.728 1.710 -3.127; H -1.677 2.355 -1.475; H -0.174 2.180 -2.410", "run_times": ["ωB97X-D3(BJ) relaxations of a neutral species, with its vibrations, and its single points in four functionals and with spin–orbit coupling, and its ions at that structure, its Hartree–Fock orbitals and its dipole in small fields, in PySCF (6 atoms): 348 s on 4 vCPUs (AMD EPYC).", "ωB97X-D3(BJ) single points of a neutral and its cation, with the neutral's Hartree–Fock orbitals and G0W0 levels, in PySCF (6 atoms): 28 s on 4 vCPUs (AMD EPYC)."]}